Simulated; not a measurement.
{"formula": "Hf2WPd", "space_group": "P4/mmm", "property": "electric field gradients and quadrupole couplings", "method": {"name": "r²SCAN", "program": "our DFT code", "known_error": "In our tests on 74 crystals, 83 quadrupole couplings of various elements lay typically 10% from the measured ones, and within 25% four times in five, though small ones can be far off."}, "notes": ["The gradients are for atoms at rest. Vzz is the tensor's principal value of largest size. A coupling is the size of eQVzz/h, for the isotope's tabulated quadrupole moment Q (Stone, IAEA, INDC(NDS)-0833, 2021).", "Spin–orbit coupling is left out, which can move the gradients at and beside Hf and W. In our tests it moved some heavy elements' by next to nothing, and Bi's in Bi₂Se₃ by over half.", "The gradient at Pd is what is left of large parts that cancel. In our repeats of gradients over 0.3 × 10²¹ V/m² that passed our other checks, our DFT code's and VASP's sizes differed by over a quarter at 3 of 36 sites of Pd and 12 of 55 of Pt.", "We haven't compared a gradient at W with measurement, so the known error doesn't cover it."], "caution": "Some of these results are doubtful; see the notes after them.", "structure": {"cell": {"a": 3.316, "c": 6.6}, "sites": [["Hf", "2g", 0, 0, 0.2424], ["W", "1c", 0.5, 0.5, 0], ["Pd", "1d", 0.5, 0.5, 0.5]], "relaxed_in": "r²SCAN", "starting_structure": "a calculated one from the Alexandria database"}, "values": {"sites": {"Hf": {"Vzz_1e21_V_per_m2": 6.47, "asymmetry": 0.0, "Vzz_axis": "along c", "isotope": "177Hf", "quadrupole_coupling_size_MHz": 527, "highest_NQR_line_MHz": 113}, "W": {"Vzz_1e21_V_per_m2": 24.2, "asymmetry": 0.0}, "Pd": {"Vzz_1e21_V_per_m2": -9.45, "asymmetry": 0.0, "isotope": "105Pd", "quadrupole_coupling_size_MHz": 151, "highest_NQR_line_MHz": 45.2}}}, "ground_state": {"method": "r²SCAN", "program": "our DFT code", "energy_above_hull_meV_per_atom": 74, "magnetic_order": "none"}, "notes_on_the_results": {"notes": ["At W and Pd, a coarser mesh of k-points may change the gradient by up to a quarter, or by 0.04 × 10²¹ V/m² where it is small."]}, "run_times": {"this_property": ["Our DFT code, r²SCAN single point with electric field gradients (4 atoms, 13,750 k-points): 18 s on 16 vCPUs (AMD EPYC).", "Our DFT code, r²SCAN single point with electric field gradients (4 atoms, 5,408 k-points): 41 s on 4 vCPUs (AMD EPYC).", "Together these used 7.5 vCPU-minutes."]}}